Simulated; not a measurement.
{"formula": "Mg2Sn3O8", "space_group": "C2/m", "property": "relaxed structure and formation energy", "method": {"name": "r²SCAN", "program": "dft", "known_error": "On oxides and halides in our tests, it missed measured formation enthalpies by 0.07 eV per atom and volumes by 1% on average. Its competing phases and elements may have used any of our builds. Put on one zero, their energies agreed within 0.13 meV per atom in nine of ten, but about one magnetic run in fifty ended in another state."}, "notes": ["The values with spin–orbit coupling rest on a further run, with no atom moved. All the others leave it out.", "The hull is built from a list of measured and predicted phases of these elements, in the same method. Most of those were relaxed by a learned potential and then loosely by DFT, which in a few left the potential's cell as it was.", "A label such as Sn1 counts that element's sites, in the structure's order.", "The formation energy is relative to hcp Mg, grey Sn and O₂ molecules.", "The relaxed crystal is itself among the listed phases, one from the Materials Project.", "The gap in r²SCAN is typically 20 to 30% too narrow, by our tests."], "structure": {"cell": {"a": 10.017, "b": 6.127, "c": 5.353, "beta": 100.27}, "sites": [["Mg", "4i", 0.2951, 0, 0.9226], ["Sn", "2a", 0, 0, 0], ["Sn", "4h", 0, 0.2576, 0.5], ["O", "4i", 0.1046, 0, 0.364], ["O", "4i", 0.3946, 0, 0.6333], ["O", "8j", 0.124, 0.2271, 0.8625]], "relaxed_in": "r²SCAN", "before_relaxation": {"source": "a calculated one from the Materials Project", "space_group": "C2/m", "cell": {"a": 10.798, "b": 6.267, "c": 5.278, "beta": 110.96}, "sites": [["Mg", "4i", 0.2857, 0, 0.855], ["Sn", "2a", 0, 0, 0], ["Sn", "4h", 0, 0.2638, 0.5], ["O", "4i", 0.1098, 0, 0.4263], ["O", "4i", 0.3905, 0, 0.5899], ["O", "8j", 0.1202, 0.2261, 0.9088]]}}, "values": {"formation_energy_eV_per_atom": -2.124, "energy_above_hull_meV_per_atom": 90, "cohesive_energy_eV_per_atom": 4.89, "band_gap_eV": 3.13, "gap_is_direct": false, "least_direct_gap_eV": 3.34, "density_g_per_cm3": 5.47, "volume_Å3_per_atom": 12.43, "magnetic_order": "none", "formation_energy_with_spin_orbit_eV_per_atom": -2.119, "band_gap_with_spin_orbit_eV": 3.13, "least_direct_gap_with_spin_orbit_eV": 3.34, "dimensions_of_bonding": 3, "is_polar": false, "nearest_neighbours_Å": {"Mg–O": 1.98, "Sn–O": 2.02}, "neighbours": {"Mg": "5 O (1 at 1.98, 2 at 2.11 and 2 at 2.19 Å) [distorted MgO₅ square pyramid]", "Sn1": "6 O (2 at 2.04 and 4 at 2.08 Å) [SnO₆ octahedron, angles 84 to 96°]", "Sn2": "6 O (2 at 2.02, 2 at 2.10 and 2 at 2.12 Å) [SnO₆ octahedron, angles 82 to 97°]", "O1": "3 Sn (1 at 2.04 and 2 at 2.10 Å)", "O2": "1 Mg at 1.98 Å and 2 Sn at 2.02 Å", "O3": "2 Sn at 2.08 and 2.12 Å and 2 Mg at 2.11 and 2.19 Å"}, "shortest_distances_of_other_pairs_Å": {"Sn–Sn": 2.97, "Mg–Sn": 3.06, "Mg–Mg": 3.34}, "lowest_mixture_of_other_formulas": [{"formula": "Mg2SnO4", "space_group": "P4_122", "share_of_atoms": 0.538, "formation_energy_eV_per_atom": -2.511, "structure_is_from": "Alexandria"}, {"formula": "SnO2", "space_group": "P4_2/mnm", "share_of_atoms": 0.462, "formation_energy_eV_per_atom": -1.869, "structure_is_from": "the Materials Project"}], "energy_above_that_mixture_meV_per_atom": 90}, "notes_on_the_results": {"notes": ["DFT reaches this structure both by itself and after a learned potential has taken the relaxation's first steps. No distortion of lower symmetry was looked for, except any that an order of spins or orbitals brings, so the crystal may be unstable against one.", "Through its 5 O, Mg shares edges with 2 Mg and 1 Sn, and corners with 8 Sn. Through its 6 O, Sn1 shares edges with 2 Mg and 4 Sn, and corners with 4 Mg. Through its 6 O, Sn2 shares edges with 4 Sn, and corners with 6 Mg.", "Another structure of this formula, one from the Materials Project in space group P6_3mc, lies 24 meV per atom below the crystal. That structure has a formation energy of −2.148 eV per atom and 12.1 Å³ per atom, and is listed with 26 atoms in its primitive cell. On its own mesh of k-points, that structure's gap is 2.9 eV in r²SCAN.", "No moments survive from a start with parallel spins.", "The band gap is indirect, from a point near k = (0.76, 0.35, 0.22) to Γ. The least direct gap lies at Γ. Here k is in the reciprocal axes of the conventional cell."]}, "run_times": {"relaxation_and_ground_state": ["The learned potential PET-MAD, first guess at the structure, which DFT may not use (13 atoms): 9 s on 4 vCPUs (Intel Xeon).", "r²SCAN single point, 4 runs (13 atoms): from 5 s (48 k-points) to 16 s (240 k-points) on 4 vCPUs (AMD EPYC), summing to 45 s.", "r²SCAN relaxation, 3 runs (13 atoms): from 9 s (48 k-points, 2 steps) to 13 s (48 k-points, 7 steps) on 4 vCPUs (AMD EPYC), summing to 34 s.", "r²SCAN single point with band energies (13 atoms, 60 k-points, bands at 117 k-points): 9 s on 16 vCPUs (AMD EPYC).", "r²SCAN single point with band energies, 2 runs (13 atoms, 60 k-points): 9 s (bands at 17 k-points) and 12 s (bands at 40 k-points) on 4 vCPUs (AMD EPYC).", "r²SCAN+SOC single point with band energies (13 atoms, 48 k-points, bands at 12 k-points): 11 s on 16 vCPUs (AMD EPYC).", "Together these used 13 vCPU-minutes."]}}